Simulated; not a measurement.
{"material": "Tl(0001) on NiGe(111) (MnP structure)", "family": "metal films on silicides and a germanide", "design": {"metal": "Tl(0001)", "substrate": "NiGe(111)"}, "interface": "Tl(0001) on NiGe(111) (MnP structure)", "metal_structure": "hcp", "model": "A clean film on a clean face, at 0 K. It is strained to a common cell with at least six of its atoms to a layer, and never to a smaller one or a multiple of that, even where the two lattices match, so it usually meets the face at many different sites. The work of adhesion is the work to part them, or twice the metal's surface energy if that is less. The contact angle follows from it by the Young–Dupré equation.", "method": "r²SCAN+rVV10 with PAW at 450 eV, in the DFT code. The learned potential PET-MAD searched for the face's reconstruction and the film's placing, and DFT relaxed the lowest that it found, with the ceramic's lower half held and the film's outer layers rigid. There is no dipole correction. Each material's crystal and surface energy, and an insulator's band edges, were calculated once beforehand, and aren't among this design's timed runs.", "check_against_measurements": {"summary": "No measurement of wetting was found for these crystals, so the values are unchecked. On insulating oxides and halides, the same method's changes were 0.73 J/m² off, against 0.84 for predicting none.", "properties": {}}, "work_of_adhesion_J_per_m2": 0.94, "work_to_part_J_per_m2": 1.17, "work_to_part_before_sides_relax_J_per_m2": 1.32, "work_to_part_by_PET_MAD_J_per_m2": 0.95, "given_back_as_sides_relax_J_per_m2": {"film": 0.11, "ceramic": 0.04}, "contact_angle_degrees": 0, "metal_surface_energy_J_per_m2": 0.47, "ceramic_surface_energy_mean_of_both_faces_J_per_m2": 1.65, "first_layer_above_highest_ceramic_atom_angstrom": 1.94, "first_layer_to_nearest_ceramic_atom": {"Tl–Ge": {"least_angstrom": 2.88, "mean_angstrom": 3.04, "film_atoms": 8, "film_atoms_near_the_least": 8, "near_means_within_angstrom": 0.35}, "Tl–Ni": {"least_angstrom": 2.84, "mean_angstrom": 3.37, "film_atoms": 8, "film_atoms_near_the_least": 4, "near_means_within_angstrom": 0.35}}, "in_the_top_angstrom_of_a_cell_of_the_bare_face": "3 Ge", "area_angstrom2": 81.6, "film_principal_strains": [0.0049, -0.0372], "angle_as_laid_between_film_shortest_in_plane_bond_and_face_shortest_repeat_degrees": 13.4, "k_mesh": [4, 2, 1], "crystals": ["NiGe is indexed in Pnma, with a = 5.301 Å, b = 3.433 Å, c = 5.782 Å, as DFT relaxed it. It started from the Crystallography Open Database's entry 9008935, which PET-MAD relaxed first."], "structure_relaxed_by_PET_MAD": {"cell_angstrom": [[-1.866, 6.46, 0.0], [-10.765, -6.46, 0.0], [0.0, 0.0, 30.983]], "elements": ["Ge", "Ge", "Ni", "Ni", "Ge", "Ge", "Ge", "Ge", "Ni", "Ni", "Ge", "Ge", "Ni", "Ni", "Ni", "Ni", "Ge", "Ge", "Ni", "Ni", "Ge", "Ge", "Ge", "Ge", "Ni", "Ni", "Ge", "Ge", "Ni", "Ni", "Ni", "Ni", "Ge", "Ge", "Ni", "Ni", "Ge", "Ge", "Ge", "Ge", "Ni", "Ni", "Ge", "Ge", "Ni", "Ni", "Ni", "Ni", "Ge", "Ge", "Ni", "Ni", "Ge", "Ge", "Ge", "Ge", "Ni", "Ni", "Ge", "Ge", "Ni", "Ni", "Ni", "Ni", "Tl", "Tl", "Tl", "Tl", "Tl", "Tl", "Tl", "Tl", "Tl", "Tl", "Tl", "Tl", "Tl", "Tl", "Tl", "Tl", "Tl", "Tl", "Tl", "Tl", "Tl", "Tl", "Tl", "Tl", "Tl", "Tl", "Tl", "Tl", "Tl", "Tl", "Tl", "Tl"], "positions_angstrom": [[-5.816, 2.986, 5.5], [-10.265, -3.475, 5.5], [-5.622, -1.825, 5.874], [-11.937, -1.825, 5.874], [-4.12, -0.046, 5.765], [-10.436, -0.046, 5.765], [-3.363, 5.435, 5.924], [-7.812, -1.025, 5.924], [-6.379, 0.759, 6.163], [-10.828, -5.702, 6.163], [-1.985, 2.28, 6.201], [-8.301, 2.28, 6.201], [-4.21, 1.978, 6.999], [-8.659, -4.482, 6.999], [-3.294, -1.88, 7.229], [-9.61, -1.88, 7.229], [-5.588, -2.216, 8.124], [-11.903, -2.216, 8.124], [-1.098, -0.646, 8.326], [-7.413, -0.646, 8.326], [-5.98, 1.18, 8.425], [-10.429, -5.28, 8.425], [-3.387, 0.144, 8.519], [-9.702, 0.144, 8.519], [-1.968, 1.981, 8.674], [-8.284, 1.981, 8.674], [-3.775, 3.539, 8.74], [-8.224, -2.922, 8.74], [-6.042, 3.192, 9.642], [-10.491, -3.268, 9.642], [-5.157, -0.655, 9.914], [-11.472, -0.655, 9.914], [-2.968, 5.522, 10.69], [-7.4, -0.95, 10.682], [-2.984, 0.534, 10.887], [-9.306, 0.522, 10.936], [-1.564, 2.398, 10.952], [-7.868, 2.389, 10.957], [-5.178, 1.361, 11.381], [-9.678, -5.101, 11.304], [-3.848, 3.254, 10.997], [-8.278, -3.262, 11.036], [-3.774, -1.732, 11.542], [-10.135, -1.791, 11.491], [-1.578, 4.373, 12.168], [-5.98, -2.082, 12.162], [-0.88, 0.684, 12.46], [-7.188, 0.683, 12.461], [-2.986, 0.252, 13.708], [-9.616, 0.208, 13.487], [-5.144, 1.111, 13.87], [-9.648, -4.808, 13.755], [-4.41, 3.265, 14.592], [-8.499, -2.968, 14.772], [-6.982, 2.667, 13.867], [-0.988, 2.624, 14.035], [-4.277, -1.613, 14.051], [-10.462, -1.96, 13.937], [-6.447, -0.823, 14.255], [-12.428, -0.615, 14.116], [-3.75, 4.856, 13.037], [-8.241, -1.562, 12.927], [-2.984, 2.361, 12.996], [-7.288, -4.074, 13.121], [-8.456, 1.464, 16.324], [-9.32, 4.819, 17.148], [-11.854, 1.782, 16.797], [-14.313, -0.535, 16.532], [-6.146, 3.828, 17.006], [-10.759, -1.302, 16.703], [-15.063, 2.82, 16.872], [-6.814, 7.097, 16.664], [-6.712, 0.752, 19.821], [-7.672, 3.954, 19.989], [-10.068, 1.527, 19.782], [-12.583, -0.927, 19.752], [-15.006, -3.33, 19.86], [-11.112, 4.75, 19.938], [-13.475, 2.291, 19.888], [-15.958, -0.103, 19.791], [-8.544, 0.252, 22.725], [-9.478, 3.482, 22.725], [-11.935, 1.059, 22.725], [-14.393, -1.363, 22.725], [-6.086, 2.674, 22.725], [-11.002, -2.171, 22.725], [-15.326, 1.867, 22.725], [-7.02, 5.904, 22.725], [-6.595, 0.79, 25.483], [-7.528, 4.02, 25.483], [-9.986, 1.598, 25.483], [-12.444, -0.825, 25.483], [-14.901, -3.248, 25.483], [-10.919, 4.828, 25.483], [-13.377, 2.405, 25.483], [-15.835, -0.017, 25.483]]}, "structure_relaxed_by_DFT": {"cell_angstrom": [[-1.866, 6.46, 0.0], [-10.765, -6.46, 0.0], [0.0, 0.0, 30.983]], "elements": ["Ge", "Ge", "Ni", "Ni", "Ge", "Ge", "Ge", "Ge", "Ni", "Ni", "Ge", "Ge", "Ni", "Ni", "Ni", "Ni", "Ge", "Ge", "Ni", "Ni", "Ge", "Ge", "Ge", "Ge", "Ni", "Ni", "Ge", "Ge", "Ni", "Ni", "Ni", "Ni", "Ge", "Ge", "Ni", "Ni", "Ge", "Ge", "Ge", "Ge", "Ni", "Ni", "Ge", "Ge", "Ni", "Ni", "Ni", "Ni", "Ge", "Ge", "Ni", "Ni", "Ge", "Ge", "Ge", "Ge", "Ni", "Ni", "Ge", "Ge", "Ni", "Ni", "Ni", "Ni", "Tl", "Tl", "Tl", "Tl", "Tl", "Tl", "Tl", "Tl", "Tl", "Tl", "Tl", "Tl", "Tl", "Tl", "Tl", "Tl", "Tl", "Tl", "Tl", "Tl", "Tl", "Tl", "Tl", "Tl", "Tl", "Tl", "Tl", "Tl", "Tl", "Tl", "Tl", "Tl"], "positions_angstrom": [[-5.816, 2.986, 5.5], [-10.265, -3.475, 5.5], [-5.622, -1.825, 5.874], [-11.937, -1.825, 5.874], [-4.12, -0.046, 5.765], [-10.436, -0.046, 5.765], [-3.363, 5.435, 5.924], [-7.812, -1.025, 5.924], [-6.379, 0.759, 6.163], [-10.828, -5.702, 6.163], [-1.985, 2.28, 6.201], [-8.301, 2.28, 6.201], [-4.21, 1.978, 6.999], [-8.659, -4.482, 6.999], [-3.294, -1.88, 7.229], [-9.61, -1.88, 7.229], [-5.588, -2.216, 8.124], [-11.903, -2.216, 8.124], [-1.098, -0.646, 8.326], [-7.413, -0.646, 8.326], [-5.98, 1.18, 8.425], [-10.429, -5.28, 8.425], [-3.387, 0.144, 8.519], [-9.702, 0.144, 8.519], [-1.968, 1.981, 8.674], [-8.284, 1.981, 8.674], [-3.775, 3.539, 8.74], [-8.224, -2.922, 8.74], [-6.042, 3.192, 9.642], [-10.491, -3.268, 9.642], [-5.157, -0.655, 9.914], [-11.472, -0.655, 9.914], [-2.976, 5.528, 10.697], [-7.408, -0.931, 10.684], [-2.999, 0.542, 10.901], [-9.324, 0.524, 10.958], [-1.567, 2.394, 10.947], [-7.869, 2.379, 10.949], [-5.208, 1.371, 11.361], [-9.699, -5.088, 11.276], [-3.849, 3.248, 10.997], [-8.275, -3.264, 11.035], [-3.757, -1.722, 11.532], [-10.118, -1.782, 11.485], [-1.565, 4.362, 12.135], [-5.981, -2.11, 12.115], [-0.89, 0.7, 12.461], [-7.204, 0.725, 12.471], [-3.02, 0.248, 13.555], [-9.59, 0.242, 13.528], [-5.148, 1.143, 13.86], [-9.639, -4.765, 13.721], [-4.412, 3.283, 14.612], [-8.481, -2.917, 14.769], [-7.011, 2.668, 13.94], [-0.98, 2.648, 14.016], [-4.264, -1.624, 13.965], [-10.444, -1.958, 13.893], [-6.411, -0.82, 14.208], [-12.362, -0.583, 14.066], [-3.703, 4.851, 13.066], [-8.227, -1.522, 12.903], [-2.98, 2.399, 13.015], [-7.296, -4.04, 13.117], [-8.531, 1.449, 16.307], [-9.356, 4.899, 17.107], [-11.845, 1.774, 16.748], [-14.331, -0.701, 16.421], [-6.216, 3.745, 16.958], [-10.859, -1.373, 16.684], [-15.082, 2.61, 16.82], [-6.865, 7.038, 16.639], [-6.672, 0.774, 19.615], [-7.69, 3.952, 19.83], [-9.992, 1.52, 19.601], [-12.635, -0.861, 19.502], [-14.959, -3.35, 19.685], [-11.173, 4.755, 19.754], [-13.442, 2.312, 19.721], [-15.964, -0.129, 19.57], [-8.538, 0.246, 22.428], [-9.471, 3.476, 22.428], [-11.929, 1.054, 22.428], [-14.387, -1.369, 22.428], [-6.08, 2.669, 22.428], [-10.996, -2.176, 22.428], [-15.32, 1.861, 22.428], [-7.013, 5.899, 22.428], [-6.588, 0.785, 25.186], [-7.521, 4.015, 25.186], [-9.979, 1.592, 25.186], [-12.437, -0.83, 25.186], [-14.895, -3.253, 25.186], [-10.912, 4.822, 25.186], [-13.37, 2.4, 25.186], [-15.828, -0.023, 25.186]]}, "work_of_adhesion_is_capped": "The calculated work to part is larger than the metal's own work of cohesion, so the work of adhesion is the latter. The work to part is the interface's, and a margin of under about 0.1 J/m² doesn't settle which would break first.", "run_times": ["search of a film's placings with PET-MAD (96 atoms): 65 s on 16 vCPUs (AMD EPYC).", "r²SCAN+rVV10 relaxation of a slab, 5 runs (32 to 96 atoms): 70 to 1,065 s each on 16 vCPUs (AMD EPYC, Intel Xeon)."]}